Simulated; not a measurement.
{"material": "amorphous Al₂O₃ on monolayer WSe₂", "family": "amorphous insulators on monolayer channels", "design": {"channel": "WSe2", "host": "Al", "guest": null, "share": 0.4, "nitrogen": 0}, "what": "one periodic stack of amorphous Al₂O₃ and monolayer WSe₂, with two interfaces", "formula": "Al58W12H8O91Se24", "method": "A stack is periodic, with one perfect trigonal prismatic sheet of 12 formula units between the two faces of a film of the insulator. The film was melted and quenched alone by the learned potential PET-MAD, with every mass set to 25 u, and four hydrogens on each face, which extra anions balance (two H₂O in an oxide). Restraints kept it within 21 Å, the anions apart, and each hydrogen on an anion near its face. That potential, with D3's dispersion, laid the sheet on the film and set the stack's height. Then r²SCAN+rVV10 relaxed its atoms for up to about eight steps at Γ, and r²SCAN at one other k-point lined up the sheet and the film's middle by the potentials at their atoms. The insulator's edges are medians over 6 cells of the glass alone, which PET-MAD quenched and r²SCAN relaxed. They are from PBE0 with 1/ε∞ of exact exchange, in one snapshot of PET-MAD's zero-point and 300 K vibrations. The sheet is cut from the 2H crystal, as r²SCAN+rVV10 relaxes that. Its edges are the free sheet's in HSE06, each moved as spin–orbit coupling moves r²SCAN's. The code is our DFT code, but for the crystal, the spin–orbit shifts and the glass's ε∞, which are VASP's.", "check_against_measurements": {"summary": "This method failed its check, against 20 barriers for holes by photoemission on MoS₂ and WS₂ of one or more layers. A change of insulator was 1.31 eV off (root mean square), where 0.5 was allowed and predicting no change gives 1.28. The values were 1.0 eV off, and the worst, one each of TiO₂ and ZnO, 2.5 eV. Three changes of channel on silica were 0.95 eV off, against 0.57. Six conduction edges by internal photoemission were from 0.4 eV too low to 1.4 eV too high. These figures are from before hydrogen was tethered to the anions in the melt. The channel's gap, which the barrier for electrons subtracts, is unchecked, as are the density, the permittivity and the bonds.", "properties": {}}, "caveats": ["The barriers rest on the dipoles of the film's faces, which the potential and the assumed amount of hydrogen set, and the standard errors leave that out. The potential feels no long-range field, and nothing keeps a film unpolarised. So a stack's barriers are for the film's middle, between faces whose own can differ by 2 eV. An insulator that is grown on a sheet may meet it quite differently, and its screening of the sheet's gap isn't included.", "A stack has a gap if r²SCAN gives it over 0.3 eV at its one k-point. The others are averaged in, and the mean is unsound if they are the majority.", "By our own rule, a cell is partly crystallised if its cations' strongest Bragg peak is over half a perfect crystal's. Glassy ones have 0.15 to 0.4 of it, and some lie between.", "The hybrid's gaps of these glasses can miss those of real films by about 2 eV either way. Silica's is 9.9 eV against a measured 8.9 (Afanas'ev and Stesmans, 2000).", "The quick quench leaves defects in some films, such as molecules of water, or silicon with under four anions."], "this_stack": {"electron_barrier_ev": 2.132, "hole_barrier_ev": 3.355, "r2scan_gap_at_one_k_point_ev": 2.261}, "mean_of_all_stacks": {"electron_barrier_ev": 1.333, "hole_barrier_ev": 4.154, "percent_with_a_gap": 100.0}, "partly_crystallised": false, "strongest_bragg_peak_of_the_cations": 0.21, "closest_pair_across_without_hydrogen": {"atoms": "Se–O", "angstrom": 2.83}, "hydrogens_on_no_anion": 0, "quench_ps": 14.7, "structure_from_learned_potential": {"lattice_angstrom": [[11.424, 0.0, 0.0], [-5.712, 9.894, 0.0], [0.0, 0.0, 24.694]], "sites_fractional": [["W", 0.1567, 0.6736, 0.0647], ["Se", 0.8252, 0.3398, 0.9968], ["Se", 0.8218, 0.3386, 0.1321], ["W", 0.3237, 0.0076, 0.0627], ["Se", 0.9908, 0.6718, 0.9964], ["Se", 0.9901, 0.6742, 0.1314], ["W", 0.1557, 0.1725, 0.0632], ["Se", 0.8226, 0.8392, 0.9962], ["Se", 0.8241, 0.8396, 0.1314], ["W", 0.3255, 0.5059, 0.0651], ["Se", 0.9889, 0.1729, 0.9968], ["Se", 0.9896, 0.1704, 0.1319], ["W", 0.4925, 0.8396, 0.0634], ["Se", 0.1561, 0.505, 0.0003], ["Se", 0.157, 0.5058, 0.132], ["W", 0.4907, 0.3396, 0.0636], ["Se", 0.1559, 0.0065, 0.9953], ["Se", 0.1557, 0.0058, 0.1293], ["W", 0.657, 0.6728, 0.064], ["Se", 0.3235, 0.3403, 0.9965], ["Se", 0.3232, 0.3371, 0.1313], ["W", 0.8227, 0.0057, 0.064], ["Se", 0.4895, 0.6711, 0.9965], ["Se", 0.4917, 0.674, 0.1318], ["W", 0.6574, 0.173, 0.0635], ["Se", 0.3235, 0.8382, 0.9964], ["Se", 0.3269, 0.8428, 0.1296], ["W", 0.8238, 0.5057, 0.0642], ["Se", 0.4912, 0.1737, 0.9957], ["Se", 0.4899, 0.1723, 0.1303], ["W", 0.9893, 0.8393, 0.063], ["Se", 0.6575, 0.5061, 0.9968], ["Se", 0.657, 0.5058, 0.1313], ["W", 0.9878, 0.3369, 0.0653], ["Se", 0.6577, 0.0064, 0.9959], ["Se", 0.6569, 0.0065, 0.1313], ["O", 0.5026, 0.749, 0.4937], ["O", 0.9306, 0.3701, 0.5131], ["O", 0.5112, 0.5241, 0.3908], ["O", 0.1908, 0.4842, 0.8786], ["O", 0.8496, 0.8832, 0.3661], ["Al", 0.7535, 0.946, 0.3922], ["O", 0.8626, 0.0427, 0.7542], ["Al", 0.6743, 0.4298, 0.8094], ["O", 0.2711, 0.0972, 0.7915], ["O", 0.3855, 0.9793, 0.8187], ["Al", 0.4755, 0.9597, 0.3429], ["Al", 0.4089, 0.9161, 0.6622], ["Al", 0.9762, 0.8247, 0.7154], ["O", 0.1421, 0.2258, 0.882], ["O", 0.0207, 0.7453, 0.3571], ["O", 0.9807, 0.7925, 0.5123], ["Al", 0.1659, 0.9878, 0.6487], ["O", 0.1438, 0.0797, 0.4992], ["Al", 0.1622, 0.6866, 0.7261], ["O", 0.5783, 0.3642, 0.6586], ["O", 0.366, 0.2018, 0.5692], ["O", 0.1538, 0.0077, 0.3713], ["O", 0.4014, 0.1624, 0.4573], ["O", 0.853, 0.4353, 0.6221], ["O", 0.6254, 0.3855, 0.4629], ["O", 0.8598, 0.5069, 0.8108], ["O", 0.6341, 0.9658, 0.5577], ["O", 0.8669, 0.7616, 0.7806], ["Al", 0.1415, 0.3315, 0.832], ["Al", 0.3278, 0.8851, 0.2484], ["O", 0.0462, 0.9401, 0.275], ["Al", 0.4541, 0.8866, 0.7861], ["Al", 0.2193, 0.0259, 0.2741], ["O", 0.3513, 0.8233, 0.7265], ["O", 0.19, 0.9007, 0.4489], ["O", 0.202, 0.2308, 0.4099], ["Al", 0.2306, 0.3991, 0.7286], ["O", 0.0797, 0.0039, 0.7085], ["O", 0.2102, 0.711, 0.2458], ["Al", 0.7921, 0.3805, 0.4718], ["Al", 0.2829, 0.6076, 0.828], ["O", 0.2857, 0.9225, 0.6193], ["Al", 0.666, 0.0376, 0.4921], ["O", 0.7051, 0.6652, 0.4802], ["Al", 0.223, 0.5498, 0.628], ["O", 0.4853, 0.9119, 0.2731], ["O", 0.8389, 0.9062, 0.5497], ["O", 0.503, 0.9731, 0.4647], ["O", 0.2977, 0.9466, 0.3132], ["O", 0.0699, 0.3908, 0.4005], ["O", 0.5255, 0.3046, 0.852], ["Al", 0.1382, 0.7609, 0.6133], ["Al", 0.9582, 0.4925, 0.5618], ["O", 0.6137, 0.7252, 0.5741], ["Al", 0.2097, 0.2589, 0.3393], ["O", 0.4482, 0.4292, 0.5069], ["O", 0.8291, 0.4114, 0.3959], ["Al", 0.986, 0.4753, 0.7848], ["Al", 0.9455, 0.3817, 0.6665], ["Al", 0.4071, 0.5689, 0.3582], ["Al", 0.1967, 0.9117, 0.8064], ["O", 0.6037, 0.7678, 0.7427], ["O", 0.069, 0.5451, 0.3232], ["O", 0.5956, 0.2502, 0.7702], ["O", 0.0392, 0.8075, 0.6487], ["Al", 0.9599, 0.2131, 0.7458], ["Al", 0.5152, 0.4412, 0.7006], ["Al", 0.2057, 0.1747, 0.56], ["Al", 0.6059, 0.8618, 0.2905], ["Al", 0.7069, 0.7177, 0.6294], ["O", 0.5282, 0.0968, 0.664], ["O", 0.8927, 0.1706, 0.5994], ["O", 0.8367, 0.5137, 0.5198], ["Al", 0.4872, 0.7675, 0.5668], ["O", 0.9997, 0.5215, 0.7163], ["Al", 0.4631, 0.1989, 0.6273], ["Al", 0.6797, 0.7982, 0.5065], ["Al", 0.7849, 0.0008, 0.5943], ["O", 0.0616, 0.4365, 0.6022], ["O", 0.0918, 0.0292, 0.5951], ["Al", 0.0673, 0.3849, 0.3289], ["Al", 0.9114, 0.6857, 0.8322], ["O", 0.3148, 0.1311, 0.6735], ["O", 0.2608, 0.7152, 0.4856], ["Al", 0.7162, 0.9429, 0.7227], ["Al", 0.2013, 0.872, 0.3775], ["O", 0.0527, 0.2176, 0.31], ["O", 0.9879, 0.3277, 0.8038], ["O", 0.8189, 0.249, 0.7101], ["Al", 0.0049, 0.2812, 0.5508], ["O", 0.3467, 0.3402, 0.7175], ["O", 0.7634, 0.9858, 0.2703], ["O", 0.3492, 0.8574, 0.3884], ["O", 0.0713, 0.8109, 0.8531], ["O", 0.7486, 0.6061, 0.592], ["Al", 0.8194, 0.654, 0.5256], ["Al", 0.9899, 0.8864, 0.3402], ["Al", 0.6449, 0.1655, 0.7203], ["O", 0.1526, 0.6206, 0.7949], ["Al", 0.2217, 0.1569, 0.7329], ["Al", 0.7092, 0.6893, 0.7462], ["O", 0.338, 0.6369, 0.4023], ["O", 0.1882, 0.6728, 0.6543], ["Al", 0.1829, 0.5586, 0.4417], ["O", 0.7396, 0.5809, 0.8627], ["Al", 0.3217, 0.4628, 0.5322], ["O", 0.3013, 0.0066, 0.2177], ["O", 0.7339, 0.9424, 0.4617], ["O", 0.1287, 0.2303, 0.7677], ["Al", 0.2195, 0.0775, 0.4381], ["O", 0.1951, 0.3187, 0.5688], ["O", 0.8205, 0.1172, 0.3755], ["O", 0.2625, 0.4333, 0.3252], ["O", 0.6, 0.2895, 0.5665], ["O", 0.808, 0.7372, 0.6873], ["Al", 0.9732, 0.574, 0.3749], ["Al", 0.4073, 0.7942, 0.4455], ["O", 0.5546, 0.5968, 0.6689], ["O", 0.0687, 0.3375, 0.6957], ["Al", 0.1208, 0.7487, 0.4874], ["O", 0.2805, 0.4719, 0.7939], ["Al", 0.5269, 0.1257, 0.4361], ["O", 0.8782, 0.2896, 0.3071], ["O", 0.5063, 0.6767, 0.2954], ["O", 0.0829, 0.6671, 0.5555], ["O", 0.7327, 0.904, 0.6541], ["O", 0.5896, 0.886, 0.361], ["Al", 0.8755, 0.1285, 0.3053], ["Al", 0.4756, 0.6924, 0.688], ["Al", 0.7052, 0.4346, 0.6052], ["Al", 0.4877, 0.2901, 0.5142], ["O", 0.4658, 0.8053, 0.6382], ["O", 0.6209, 0.5107, 0.7603], ["O", 0.052, 0.6094, 0.4378], ["O", 0.6036, 0.003, 0.7484], ["O", 0.5807, 0.1345, 0.3662], ["Al", 0.5726, 0.5084, 0.4515], ["Al", 0.4424, 0.1544, 0.8083], ["Al", 0.7717, 0.244, 0.3676], ["O", 0.342, 0.5953, 0.5759], ["O", 0.3094, 0.553, 0.6893], ["Al", 0.0038, 0.9488, 0.5335], ["O", 0.2981, 0.2042, 0.2948], ["O", 0.9908, 0.183, 0.4935], ["O", 0.2108, 0.4444, 0.4809], ["O", 0.6991, 0.1988, 0.4632], ["O", 0.1171, 0.8104, 0.7475], ["Al", 0.1023, 0.2875, 0.4455], ["O", 0.4268, 0.7596, 0.8296], ["H", 0.1234, 0.6158, 0.2954], ["H", 0.4711, 0.6242, 0.2628], ["H", 0.3634, 0.2698, 0.2703], ["H", 0.1416, 0.6844, 0.2184], ["H", 0.111, 0.1347, 0.8707], ["H", 0.6876, 0.6152, 0.8802], ["H", 0.163, 0.4862, 0.9153], ["H", 0.4914, 0.3253, 0.8841]]}, "structure_after_r2scan": {"lattice_angstrom": [[11.424, 0.0, 0.0], [-5.712, 9.894, 0.0], [0.0, 0.0, 24.694]], "sites_fractional": [["W", 0.108, 0.6797, 0.0575], ["Se", 0.776, 0.3452, 0.9899], ["Se", 0.7733, 0.344, 0.1257], ["W", 0.2754, 0.0121, 0.0567], ["Se", 0.9417, 0.6787, 0.9896], ["Se", 0.9422, 0.6793, 0.1256], ["W", 0.1087, 0.1785, 0.0578], ["Se", 0.7757, 0.8455, 0.9898], ["Se", 0.776, 0.8455, 0.1254], ["W", 0.2771, 0.5119, 0.0586], ["Se", 0.9425, 0.1785, 0.99], ["Se", 0.9416, 0.1766, 0.1262], ["W", 0.4424, 0.8443, 0.0565], ["Se", 0.1065, 0.5105, 0.9931], ["Se", 0.1078, 0.5116, 0.1254], ["W", 0.4417, 0.3449, 0.0576], ["Se", 0.1081, 0.0126, 0.9895], ["Se", 0.1101, 0.0116, 0.1251], ["W", 0.609, 0.6793, 0.0577], ["Se", 0.2752, 0.3457, 0.9905], ["Se", 0.2758, 0.3443, 0.126], ["W", 0.7759, 0.012, 0.0576], ["Se", 0.4415, 0.6767, 0.9896], ["Se", 0.4434, 0.68, 0.1256], ["W", 0.6084, 0.1788, 0.0571], ["Se", 0.2751, 0.8444, 0.9888], ["Se", 0.2764, 0.8458, 0.123], ["W", 0.7764, 0.512, 0.0576], ["Se", 0.4419, 0.179, 0.9892], ["Se", 0.4413, 0.1779, 0.1245], ["W", 0.9424, 0.8454, 0.0575], ["Se", 0.6088, 0.5119, 0.9904], ["Se", 0.609, 0.5119, 0.1251], ["W", 0.9393, 0.3419, 0.0587], ["Se", 0.6096, 0.0121, 0.9894], ["Se", 0.608, 0.0116, 0.1247], ["O", 0.5134, 0.7478, 0.4952], ["O", 0.9429, 0.3699, 0.5142], ["O", 0.5235, 0.5268, 0.3924], ["O", 0.2056, 0.4809, 0.8809], ["O", 0.8601, 0.882, 0.3684], ["Al", 0.7648, 0.9456, 0.3942], ["O", 0.8729, 0.0415, 0.7562], ["Al", 0.6858, 0.4289, 0.8111], ["O", 0.2823, 0.096, 0.7931], ["O", 0.3965, 0.9778, 0.8204], ["Al", 0.4893, 0.9606, 0.3451], ["Al", 0.4198, 0.9144, 0.6637], ["Al", 0.987, 0.823, 0.7173], ["O", 0.1432, 0.2165, 0.8822], ["O", 0.0318, 0.7442, 0.3586], ["O", 0.9927, 0.792, 0.5139], ["Al", 0.1764, 0.986, 0.6506], ["O", 0.1549, 0.0786, 0.501], ["Al", 0.1727, 0.6853, 0.7279], ["O", 0.5892, 0.362, 0.6597], ["O", 0.3778, 0.2016, 0.5708], ["O", 0.1621, 0.0059, 0.3739], ["O", 0.4128, 0.1615, 0.4591], ["O", 0.8644, 0.4347, 0.6233], ["O", 0.6367, 0.3855, 0.4642], ["O", 0.8708, 0.5054, 0.8125], ["O", 0.6457, 0.9649, 0.5594], ["O", 0.8777, 0.7597, 0.7822], ["Al", 0.1519, 0.3285, 0.833], ["Al", 0.3395, 0.8855, 0.2509], ["O", 0.0545, 0.9392, 0.2767], ["Al", 0.4648, 0.8852, 0.7875], ["Al", 0.2267, 0.023, 0.2725], ["O", 0.3615, 0.8226, 0.7281], ["O", 0.2027, 0.9002, 0.4507], ["O", 0.2153, 0.2314, 0.4116], ["Al", 0.2424, 0.3975, 0.7301], ["O", 0.0903, 0.0023, 0.7101], ["O", 0.2366, 0.7094, 0.2456], ["Al", 0.8041, 0.3802, 0.4732], ["Al", 0.2948, 0.6051, 0.8296], ["O", 0.2968, 0.9207, 0.6205], ["Al", 0.6776, 0.0372, 0.4941], ["O", 0.7169, 0.6647, 0.4819], ["Al", 0.2336, 0.5473, 0.6302], ["O", 0.4982, 0.9156, 0.2755], ["O", 0.8496, 0.9045, 0.5518], ["O", 0.5151, 0.9727, 0.466], ["O", 0.3033, 0.9444, 0.3137], ["O", 0.0816, 0.3902, 0.4022], ["O", 0.5376, 0.3036, 0.8528], ["Al", 0.1493, 0.7592, 0.6149], ["Al", 0.9698, 0.4918, 0.563], ["O", 0.6242, 0.7237, 0.5757], ["Al", 0.2216, 0.2569, 0.3406], ["O", 0.4597, 0.4286, 0.5084], ["O", 0.8418, 0.4107, 0.3973], ["Al", 0.9964, 0.4734, 0.7861], ["Al", 0.9565, 0.3804, 0.6678], ["Al", 0.4172, 0.5686, 0.3596], ["Al", 0.2073, 0.9106, 0.8087], ["O", 0.6153, 0.7663, 0.7439], ["O", 0.0825, 0.5445, 0.3244], ["O", 0.606, 0.248, 0.771], ["O", 0.0511, 0.8059, 0.6507], ["Al", 0.9711, 0.2113, 0.7468], ["Al", 0.5267, 0.4391, 0.7019], ["Al", 0.2173, 0.1738, 0.5617], ["Al", 0.6154, 0.8606, 0.2924], ["Al", 0.7178, 0.7158, 0.6307], ["O", 0.5391, 0.0951, 0.6652], ["O", 0.9042, 0.1701, 0.601], ["O", 0.8482, 0.5133, 0.5209], ["Al", 0.4973, 0.7656, 0.5684], ["O", 0.0101, 0.5201, 0.7177], ["Al", 0.474, 0.1967, 0.6287], ["Al", 0.6904, 0.7972, 0.5084], ["Al", 0.7962, 0.0003, 0.5963], ["O", 0.0725, 0.4354, 0.6035], ["O", 0.1031, 0.0283, 0.5968], ["Al", 0.0805, 0.3837, 0.3305], ["Al", 0.9216, 0.6844, 0.8343], ["O", 0.3256, 0.1294, 0.6748], ["O", 0.2725, 0.7147, 0.4873], ["Al", 0.7271, 0.9418, 0.7244], ["Al", 0.2122, 0.8725, 0.3789], ["O", 0.0639, 0.2152, 0.3124], ["O", 0.9995, 0.3265, 0.8049], ["O", 0.8301, 0.2467, 0.7111], ["Al", 0.0159, 0.2805, 0.5523], ["O", 0.3582, 0.3386, 0.7186], ["O", 0.773, 0.9841, 0.2723], ["O", 0.3607, 0.8588, 0.3896], ["O", 0.0811, 0.8102, 0.8554], ["O", 0.7598, 0.6046, 0.5934], ["Al", 0.8313, 0.6538, 0.5273], ["Al", 0.0, 0.8853, 0.342], ["Al", 0.6559, 0.1642, 0.7215], ["O", 0.1639, 0.6175, 0.7963], ["Al", 0.2329, 0.1553, 0.7344], ["Al", 0.7206, 0.6877, 0.7477], ["O", 0.3482, 0.637, 0.4036], ["O", 0.199, 0.6708, 0.656], ["Al", 0.1942, 0.5576, 0.4435], ["O", 0.7491, 0.579, 0.8636], ["Al", 0.3334, 0.4621, 0.534], ["O", 0.3083, 0.0001, 0.217], ["O", 0.7448, 0.9417, 0.4636], ["O", 0.1398, 0.2289, 0.7685], ["Al", 0.2308, 0.0765, 0.4401], ["O", 0.2066, 0.3177, 0.5705], ["O", 0.8313, 0.1162, 0.3768], ["O", 0.2736, 0.4317, 0.327], ["O", 0.6121, 0.2879, 0.5675], ["O", 0.8193, 0.737, 0.6886], ["Al", 0.9859, 0.5736, 0.3761], ["Al", 0.4186, 0.794, 0.447], ["O", 0.5655, 0.5945, 0.6701], ["O", 0.0808, 0.3368, 0.6966], ["Al", 0.133, 0.7485, 0.4888], ["O", 0.292, 0.469, 0.7955], ["Al", 0.5389, 0.1257, 0.438], ["O", 0.8911, 0.2891, 0.3085], ["O", 0.5106, 0.6756, 0.2966], ["O", 0.0946, 0.6662, 0.5568], ["O", 0.743, 0.903, 0.6559], ["O", 0.6008, 0.8853, 0.363], ["Al", 0.8871, 0.1273, 0.3065], ["Al", 0.4879, 0.6913, 0.6892], ["Al", 0.7162, 0.4328, 0.6065], ["Al", 0.4998, 0.2897, 0.5156], ["O", 0.4764, 0.8037, 0.6397], ["O", 0.633, 0.509, 0.7611], ["O", 0.0645, 0.6092, 0.4391], ["O", 0.614, 0.0014, 0.7496], ["O", 0.5937, 0.1351, 0.368], ["Al", 0.5839, 0.5083, 0.453], ["Al", 0.4536, 0.1532, 0.8098], ["Al", 0.7849, 0.2444, 0.3687], ["O", 0.3525, 0.5934, 0.5779], ["O", 0.3214, 0.5526, 0.6913], ["Al", 0.0146, 0.9478, 0.5352], ["O", 0.3064, 0.2009, 0.2945], ["O", 0.0022, 0.1825, 0.495], ["O", 0.2227, 0.4438, 0.4827], ["O", 0.7103, 0.1984, 0.4657], ["O", 0.1274, 0.8086, 0.7497], ["Al", 0.1142, 0.2869, 0.4471], ["O", 0.4383, 0.7578, 0.8308], ["H", 0.1388, 0.6143, 0.2971], ["H", 0.4585, 0.6283, 0.265], ["H", 0.3846, 0.2668, 0.2751], ["H", 0.1739, 0.6721, 0.216], ["H", 0.1123, 0.1265, 0.8691], ["H", 0.6958, 0.6096, 0.8827], ["H", 0.1564, 0.4845, 0.912], ["H", 0.5049, 0.3233, 0.8856]]}, "definitions": "The barrier for holes is the channel's valence edge less the insulator's, and that for electrons is the insulator's conduction edge less the channel's. By our own rule, the glass's valence edge passes over one filled level for every 20 anions, which in oxides usually puts it 0.2 to 0.7 eV under the highest, and with nitrogen can put it further. Its conduction edge passes over up to as many empty levels that are spread over fewer than ten atoms.", "run_times": ["r²SCAN and HSE06 on the channel in our DFT code, 2 runs (3 to 12 atoms): 24 to 45 s each on 16 vCPUs (AMD EPYC, Intel Xeon).", "melt, quench and vibrations of the glass with PET-MAD, 6 runs (125 atoms): 1,840 to 2,189 s each on 4 vCPUs (Intel Xeon).", "r²SCAN relaxation of the glass in our DFT code, 6 runs (125 atoms): 111 to 282 s each on 16 vCPUs (AMD EPYC, Intel Xeon).", "levels of the glass in our DFT code, once with HSE06 and twice with dielectric-dependent PBE0, 6 runs (125 atoms): 141 to 354 s each on 16 vCPUs (AMD EPYC, Intel Xeon).", "melt and quench of the film with PET-MAD, 16 runs (157 atoms): 1,715 to 5,771 s each on 4 vCPUs (AMD EPYC).", "relaxation of the sheet on the film with PET-MAD and D3, 16 runs (193 atoms): 597 to 921 s each on 4 vCPUs (AMD EPYC).", "r²SCAN+rVV10 relaxation of the stack in our DFT code, 16 runs (193 atoms): 70 to 779 s each on 16 vCPUs (AMD EPYC, Intel Xeon)."]}